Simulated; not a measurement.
{"formula": "KNa2TiCl6", "space_group": "P1", "property": "magnetic ground state among collinear orders", "method": {"name": "r²SCAN+U+rVV10 (U = 1.4 eV on Ti)", "program": "dft", "known_error": "On oxides and halides with a U in our tests, it told rightly whether a magnet has a net moment or is an antiferromagnet in 158 of 184, missed measured ordered moments by 0.3 μB on average, and gave an order to 10 of 11 that really have none. Its competing phases and elements may have used any of our builds. Put on one zero, their energies agreed within 0.13 meV per atom in nine of ten, but about one magnetic run in fifty ended in another state."}, "notes": ["The moments are spins alone, and a site's is that within a sphere whose radius is about 0.4 of its atom's shortest bond.", "In our tests on five chlorides and bromides, the gap in r²SCAN with a U was up to 1.5 eV too narrow.", "A U can give moments to a compound with one d electron that really has none, as it does the metal SrVO₃, and VO₂, whose ions really pair.", "With a U, an order of the d orbitals can distort a crystal far more than it really does."], "caution": "Some of these results are doubtful; see the notes after them.", "values": {"magnetic_order": "ferromagnetic", "kind_of_order_is_decided_in_this_method": false, "net_moment_μB_per_formula_unit": 1.0, "magnetisation_T": 0.045, "site_moments_μB": {"Ti": 0.84}, "list_of_orders": [{"order": "parallel spins", "energy_meV_per_magnetic_atom": 0}, {"order": "spins opposed in all of the Ti–Ti pairs at 6.84 Å, none at 6.88 Å and all at 7.39 Å", "energy_meV_per_magnetic_atom": 0.0}, {"order": "spins opposed in none of the Ti–Ti pairs at 6.84 Å, all at 6.88 Å and all at 7.39 Å", "energy_meV_per_magnetic_atom": 0.0}, {"order": "spins opposed in all of the Ti–Ti pairs at 6.84 Å, none at 6.88 Å and none at 7.39 Å", "energy_meV_per_magnetic_atom": 0.1}]}, "structure": {"cell": {"a": 6.842, "b": 6.883, "c": 7.388, "alpha": 90.4, "beta": 117.41, "gamma": 119.49}, "sites": [["K", "1a", 0, 0, 0], ["Na", "1a", 0.5809, 0.2911, 0.8691], ["Na", "1a", 0.6161, 0.812, 0.42], ["Ti", "1a", 0.9723, 0.4858, 0.4523], ["Cl", "1a", 0.1062, 0.2599, 0.6708], ["Cl", "1a", 0.1061, 0.4404, 0.21], ["Cl", "1a", 0.4168, 0.8552, 0.6673], ["Cl", "1a", 0.5471, 0.1116, 0.2083], ["Cl", "1a", 0.7772, 0.6671, 0.2102], ["Cl", "1a", 0.8196, 0.5654, 0.6683]], "relaxed_in": "r²SCAN+U+rVV10 (U = 1.4 eV on Ti)", "starting_structure": "a calculated one from the Alexandria database"}, "ground_state": {"method": "r²SCAN+U+rVV10", "program": "dft", "energy_above_hull_meV_per_atom": 32}, "notes_on_the_results": {"notes": ["By their coarse meshes of k-points, the list's energies can be several meV off.", "The lowest orders that were compared lie within 1 meV per magnetic atom of each other, so in this method the crystal would order only below about 10 K, if at all, unless other pairs of spins couple more strongly.", "The crystal's relaxation began in space group R3 with 10 atoms in the primitive cell, and didn't keep that symmetry.", "The magnetic order is undecided, since the lowest states are too close to rank with confidence. One of them has opposed spins and no net moment, and the values are for another.", "This is the lowest state found from nine collinear starts. The list's distances and energies, per Ti, are from rougher runs with fewer k-points, on the structure relaxed from parallel spins. With the full k-points, and relaxed only where that promised a gain, the best other state lies within 0.1 meV per Ti of it. The gap depends on the order: in r²SCAN+U+rVV10 and on the same k-points, another state, with opposed spins and no net moment, has a gap that is 0.08 eV wider. The list leaves out further states, from +0.1 up.", "The electrons with a U may settle in several states, and this is the lowest that a search found in this cell. The orbitals with a U have less symmetry than the starting structure, and the atoms were free to follow. A run that starts from free atoms' orbitals, with high parallel spins, ends instead in another insulating state. That lies 2 meV per atom above the lowest state that a search of the orbitals finds, with both on a starting guess that a learned potential had relaxed and DFT hadn't."]}}